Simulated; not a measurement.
{"formula": "LaCuSnSe3", "space_group": "Pnma", "property": "Mössbauer parameters", "of": {"nucleus": "119Sn"}, "method": {"name": "r²SCAN", "program": "dft", "known_error": "In our tests its isomer shifts missed 27 measured ones by 0.12 mm/s on average, and its splittings were typically a quarter off, and too large for tin(II)."}, "notes": ["The parameters are for atoms at rest. Velocities are for the γ ray of 23.87 keV. The splitting has the sign of eQVzz, for the excited level's tabulated quadrupole moment Q of −132 mb (Stone, IAEA, INDC(NDS)-0833, 2021).", "The isomer shift is against CaSnO₃ or SnO₂, from the density at the nucleus by a straight line that is fitted to the measured shifts of 27 sites. How well it ranks similar crystals hasn't been tested.", "Spin–orbit coupling is left out, which can move the gradients at and beside Sn. In our tests it moved some heavy elements' by next to nothing, and Bi's in Bi₂Se₃ by over half.", "The remaining notes are on the crystal's structure and ground state.", "r²SCAN puts Cu's and Ag's filled d levels too high, so such a compound's gap is typically 0.6 to 1.1 eV too narrow, and can close."], "structure": {"cell": {"a": 8.445, "b": 4.279, "c": 16.669}, "sites": [["La", "4c", 0.2384, 0.25, 0.0401], ["Cu", "4c", 0.1231, 0.25, 0.3711], ["Sn", "4c", 0.1023, 0.25, 0.763], ["Se", "4c", 0.0151, 0.25, 0.5988], ["Se", "4c", 0.1886, 0.25, 0.2241], ["Se", "4c", 0.3784, 0.25, 0.435]], "relaxed_in": "r²SCAN", "starting_structure": "a calculated one from the Open Quantum Materials Database"}, "values": {"sites": {"Sn": {"isomer_shift_mm_per_s": 3.69, "quadrupole_splitting_mm_per_s": -0.63, "Vzz_1e21_V_per_m2": 6.9, "asymmetry": 0.8, "Vzz_axis": "at 31° to its shortest bond (to Se)"}}}, "ground_state": {"method": "r²SCAN", "program": "dft", "energy_above_hull_meV_per_atom": 58, "magnetic_order": "none"}, "notes_on_the_results": {"notes": ["By Löwdin's projections, Sn's valence shell holds 1.89 s and 1.71 p electrons, of which the p orbital along the axis of Vzz holds 0.52 electrons, and the two across it 0.59 each on average. These counts move charge from anions to cations, so they compare only between sites with like neighbours, and to about 0.03 electron. In our tests an imbalance of under 0.2 electron followed the gradient poorly. In a few test crystals an s electron was worth about +3.6 mm/s of shift, and a p electron −0.4."]}, "run_times": {"this_property": ["r²SCAN single point with electric field gradients (24 atoms, 72 k-points): 25 s on 16 vCPUs (Intel Xeon).", "r²SCAN single point (24 atoms, 72 k-points): 20 s on 16 vCPUs (AMD EPYC).", "Together these used 12 vCPU-minutes."]}}